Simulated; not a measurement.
{"formula": "CdS", "space_group": "R3m", "property": "dielectric response", "method": {"name": "r²SCAN perturbation theory for the field, and r²SCAN+rVV10 finite displacements for the vibrations, at 0 K", "program": "dft", "known_error": "In our tests against measurements, in r²SCAN, electronic permittivities of main-group and closed-shell compounds were typically 4% too high (65 crystals), and static ones under 20 were 4% off (85, mostly measured at room temperature)."}, "notes": ["The indices and the reflectance, at normal incidence, hold well below the gap and above the vibrations, and the polarisability is by Clausius and Mossotti's relation. A single permittivity is a mean over directions, and the single index and the reflectance follow from the mean electronic permittivity. The principal indices are listed lowest first, and the birefringence is their spread.", "Tensors have x along a and y in the plane of a and b, and a Born tensor is that of the atom at its site's listed position, with a row for each direction of the field. An element's sites are numbered in the structure's order.", "The listed frequencies are harmonic, at Γ and transverse, with each degenerate set given once. Stability away from Γ wasn't calculated.", "The static permittivity is for a cell that keeps its shape, so it leaves out any part from a piezoelectric strain.", "The remaining notes are on the crystal's structure and ground state.", "The gap in r²SCAN+rVV10 is typically 20 to 30% too narrow, by our tests."], "structure": {"cell": {"a": 4.14, "c": 40.48}, "sites": [["Cd", "3a", 0, 0, 0], ["Cd", "3a", 0, 0, 0.1667], ["Cd", "3a", 0, 0, 0.4167], ["Cd", "3a", 0, 0, 0.5833], ["S", "3a", 0, 0, 0.0626], ["S", "3a", 0, 0, 0.2293], ["S", "3a", 0, 0, 0.4794], ["S", "3a", 0, 0, 0.646]], "relaxed_in": "r²SCAN+rVV10", "starting_structure": "a calculated one from the Alexandria database"}, "values": {"static_permittivity": 8.81, "electronic_permittivity": 5.44, "ionic_permittivity": 3.37, "refractive_index": 2.33, "principal_refractive_indices": [2.331, 2.331, 2.336], "birefringence": 0.005, "reflectance_below_the_gap": 0.16, "electronic_polarisability_Å3_per_formula_unit": 7.13, "static_permittivity_tensor": [[8.73, 0, 0], [0, 8.73, 0], [0, 0, 8.97]], "electronic_permittivity_tensor": [[5.43, 0, 0], [0, 5.43, 0], [0, 0, 5.46]], "born_charges_e": [{"site": "Cd1", "mean": 2.18}, {"site": "Cd2", "mean": 2.15, "tensor": [[2.13, 0, 0], [0, 2.13, 0], [0, 0, 2.21]]}, {"site": "Cd3", "mean": 2.17}, {"site": "Cd4", "mean": 2.17, "tensor": [[2.14, 0, 0], [0, 2.14, 0], [0, 0, 2.22]]}, {"site": "S1", "mean": -2.17, "tensor": [[-2.16, 0, 0], [0, -2.16, 0], [0, 0, -2.2]]}, {"site": "S2", "mean": -2.16, "tensor": [[-2.15, 0, 0], [0, -2.15, 0], [0, 0, -2.18]]}, {"site": "S3", "mean": -2.16, "tensor": [[-2.13, 0, 0], [0, -2.13, 0], [0, 0, -2.22]]}, {"site": "S4", "mean": -2.17, "tensor": [[-2.18, 0, 0], [0, -2.18, 0], [0, 0, -2.17]]}], "infrared_active_frequencies_cm-1": [32, 32, 39, 99, 99, 136, 232, 236, 244, 245, 253, 298, 298, 301], "permittivity_that_each_adds": [0.0, 0.0, 0.0, 0.0, 0.0, 0.0, 1.17, 2.18, 0.01, 0.0, 0.0, 0.0, 0.0, 0.0], "other_optical_frequencies_cm-1": [], "highest_polar_longitudinal_frequency_cm-1": 301}, "measured": ["Measured on CdS (wurtzite, P63mc): electronic permittivity 5.2 (averaged).", "Measured on CdS (wurtzite, P63mc): electronic permittivity 5.31.", "Measured on CdS (F-43m): highest zone-centre phonon 246 cm⁻¹ (film, 4.1 nm, 100 K, in situ resonant Raman).", "Measured on CdS (phase not stated): refractive index 2.51 (at 589 nm, hexagonal form).", "Measured on CdS (wurtzite, P63mc): refractive index 2.529.", "Measured on CdS (wurtzite, P63mc): refractive index 2.506 (at 589 nm, 293 K).", "Measured on CdS (P63mc): size of the birefringence 0.018 (single crystal, at 650 nm).", "Measured on CdS (hexagonal, P63mc): size of the birefringence 0.023 (at 589 nm).", "Measured on CdS (P63mc): static permittivity 8.9 (300 K).", "Measured on CdS (P63mc): static permittivity 9.5 (single crystal, surface-wave substrate).", "Measured on CdS (P63mc): static permittivity 9.53 (compressional-mode transducer orientation).", "Measured on CdS (wurtzite, P63mc): zone-centre LO phonon 319 cm⁻¹ (infrared lattice spectra).", "Measured on CdS (P63mc): zone-centre LO phonon 38 meV (approximate value).", "Measured on CdS (phase not stated): zone-centre LO phonon 304 cm⁻¹ (1.6 K, photoluminescence phonon replicas)."], "ground_state": {"method": "r²SCAN+rVV10", "program": "dft", "energy_above_hull_meV_per_atom": 0, "magnetic_order": "none"}, "notes_on_the_results": {"notes": ["Of the 3.37 that the ions add to the mean permittivity, 2.18 comes from the vibration at 236 cm⁻¹ (kinetic energy 78% S and 22% Cd) and 1.17 from that at 232 cm⁻¹ (78% S and 22% Cd). The polar vibrations' mean frequency, weighted by what each adds and taken over inverse squares, is 234 cm⁻¹.", "The lowest optical vibration's kinetic energy is 81% Cd and 19% S, and the highest one's 97% S."]}, "run_times": {"this_property": ["r²SCAN+rVV10 finite-difference Γ-point phonons with their ground state (8 atoms, 100 k-points): 25 s on 16 vCPUs (AMD EPYC).", "r²SCAN DFPT permittivity and Born charges with their ground state (8 atoms, 100 k-points, 200-point k-mesh for the density and further k-points of its own for the field's response): 27 s on 16 vCPUs (AMD EPYC).", "Together these used 14 vCPU-minutes."]}}